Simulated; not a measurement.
{"series": "The intrinsic stacking fault on (1 1 1) in zinc-blende SiC, by free carriers", "what_changes": "the free carriers", "about": "These values are gathered from the members' own records, and the series may have further members that aren't given here. A pair of members is compared in the methods that have both. The methods disagree on it if two put it in opposite orders, each by more than any stated margin, and it's otherwise too close to tell if one is within that margin. Signs are counted likewise. A percentage is null where the mean size is within the margin. Agreement between methods doesn't show that they're right.", "quantities": [{"quantity": "the fault's energy, in mJ/m²", "methods_and_checks": [{"for": ["10×10²⁰ free electrons per cm³", "2×10²⁰ free electrons per cm³", "2×10²⁰ free holes per cm³", "10×10²⁰ free holes per cm³"], "about": "r²SCAN relaxed a member in the DFT code, with plane waves and PAW, and any other functional is a single point on that structure, scaled to its own volume but for HSE06 and TASK. The carriers have a uniform background of opposite charge in place of dopants, in the neutral crystal's lattice. The smearing weakens their binding, and a deep level can draw only on the carriers of this short cell. Against measured intrinsic, I2 and single Shockley faults in 20 semiconductors, the median error was 10% (6 mJ/m²) in r²SCAN, 11% in HSE06, 18% in PBEsol and 29% in LDA. r²SCAN missed by a factor of 1.7 to 4.6 in ZnO, where it was low, and in GaN, InN, BeO, ZnS and ZnSe, where it was high. Other stackings' energies weren't checked. The effect of strain or of carriers hasn't been checked against measurements."}, {"for": ["none"], "about": "r²SCAN relaxed a member in the DFT code, with plane waves and PAW, and any other functional is a single point on that structure, scaled to its own volume but for HSE06 and TASK. Against measured intrinsic, I2 and single Shockley faults in 20 semiconductors, the median error was 10% (6 mJ/m²) in r²SCAN, 11% in HSE06, 18% in PBEsol and 29% in LDA. r²SCAN missed by a factor of 1.7 to 4.6 in ZnO, where it was low, and in GaN, InN, BeO, ZnS and ZnSe, where it was high. Other stackings' energies weren't checked."}], "members": [{"member": "10×10²⁰ free electrons per cm³", "r2SCAN": 79.2, "HSE06": 70.2, "PBEsol": 59.2, "LDA": 62.6}, {"member": "2×10²⁰ free electrons per cm³", "r2SCAN": 26.1, "HSE06": 16.6, "PBEsol": 7.0, "LDA": 9.1}, {"member": "none", "r2SCAN": 17.1, "HSE06": 7.5, "PBEsol": -1.9, "LDA": 0.0}, {"member": "2×10²⁰ free holes per cm³", "r2SCAN": 13.9, "HSE06": 4.1, "PBEsol": -4.9, "LDA": -3.0}, {"member": "10×10²⁰ free holes per cm³", "note": "In HSE06 the DFT code warned of excitonic_instability. That is a numerical caution on a cell with little or no gap, and not a finding.", "r2SCAN": 8.2, "HSE06": -2.7, "PBEsol": -10.1, "LDA": -8.4}], "agreement": {"margin": 2.0, "all methods": {"on_each_member's_sign": {"agree": 2, "disagree": 2, "too_close_to_tell": 1}, "on_each_pair's_order": {"agree": 10, "disagree": 0}}, "HSE06 against r2SCAN": {"on_each_member's_sign": {"agree": 4, "disagree": 1}, "on_each_pair's_order": {"agree": 10, "disagree": 0}, "mean_difference": -9.76, "mean_absolute_difference_as_percent_of_the_mean_size": 33.8, "mean_absolute_difference_in_changes_between_members_as_percent_of_their_mean_size": 2.7}, "PBEsol against r2SCAN": {"on_each_member's_sign": {"agree": 2, "disagree": 2, "too_close_to_tell": 1}, "on_each_pair's_order": {"agree": 10, "disagree": 0}, "mean_difference": -19.0, "mean_absolute_difference_as_percent_of_the_mean_size": 65.9, "mean_absolute_difference_in_changes_between_members_as_percent_of_their_mean_size": 2.4}, "LDA against r2SCAN": {"on_each_member's_sign": {"agree": 2, "disagree": 2, "too_close_to_tell": 1}, "on_each_pair's_order": {"agree": 10, "disagree": 0}, "mean_difference": -16.8, "mean_absolute_difference_as_percent_of_the_mean_size": 58.3, "mean_absolute_difference_in_changes_between_members_as_percent_of_their_mean_size": 0.9}}}]}